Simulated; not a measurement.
{"material": "amorphous Si₄₄Al₂₃B₁₉Ti₁₄ oxide", "family": "silicate glasses and oxynitrides", "design": {"base": "Si", "second": "Ti", "second_percent": 14, "third": "Al", "third_percent": 23, "fourth": "B", "fourth_percent": 19, "nitrogen": 0}, "nominal_atomic_percent": {"Al": 8.24, "B": 6.81, "O": 64.16, "Si": 15.77, "Ti": 5.02}, "method": "One cell of this glass, which learned potentials quenched from the melt and DFT then relaxed. One cell's values scatter about the glass's. Springs kept the hot anions from pairing. So fast a quench leaves more disorder than a real glass has, and the composition may really crystallise or unmix. VASP then calculated the cells in r²SCAN+rVV10 at one k-point, without spin. A cell counts as relaxed if no force is over 0.15 eV/Å. A learned potential proposes how the ions follow a strain or a field, and directions in which it slides are pinned. That can leave one cell's modulus a fifth too high. The moduli are Voigt's averages, an upper bound. Neighbours are counted within 1.32 times the cation's usual distance to its three nearest anions, and their means are over the cations. The mean bond length averages each kind of bond's median. The formation energy is from the elements' crystals and molecules, whose runs had their own cutoff and k-meshes, with no correction. The electrons' responses are plain r²SCAN's. The spectrum is of independent electrons on a finer mesh, with the empty bands raised by HSE06's shift. Tauc's line is fitted where α is 30,000 to 100,000 per cm, and no gap is given where it ends well below the cells' lowest transitions. The index is at 633 nm, from ε∞ in a finite field, with that spectrum's dispersion.", "check_against_measurements": {"summary": "Against measurements on dense films and bulk glasses of oxides and oxynitrides, this method's mean error, and its root-mean-square error in a change, were: density 1% low and 5% (45 cases); Young's modulus 18% low and 21% (29 cases); index 1% high and 3% (34 cases); dielectric constant κ 3% low and 37% (76 cases); Tauc gap 13% low and 23% (31 cases, and 1 with no value). Over amorphous materials of all sorts, they were 1% high and 2% for 50 bond lengths, and 1% high and 13% for 53 coordination numbers. No formation energy or thermal conductivity was compared.", "properties": {"density": {"bar": "met", "least_change_taken_as_resolved": "12%"}, "Young's modulus": {"bar": "missed, with an error in a change of 21% (23% among films), against a bar of 11% and 64% for predicting no change", "least_change_taken_as_resolved": "26%"}, "refractive index": {"bar": "missed, with an error in a change of 4.1% among films, against a bar of 3.5% and 19% for predicting no change", "least_change_taken_as_resolved": "7%"}, "dielectric constant κ": {"bar": "missed, with an error in a change of 37% (45% among films), against a bar of 15% and 90% for predicting no change", "least_change_taken_as_resolved": "57%"}, "Tauc gap": {"bar": "missed, with an error in a change of 23%, against a bar of 9% and 39% for predicting no change", "least_change_taken_as_resolved": "26%"}, "mean bond length": {"bar": "missed, with an error in a change of 2.7% among films, against a bar of 2% and 22% for predicting no change", "least_change_taken_as_resolved": "4%"}, "mean coordination number": {"bar": "missed, with an error in a change of 13% (15% among films), against a bar of 10% and 69% for predicting no change", "least_change_taken_as_resolved": "17%"}}}, "atoms_in_the_cell": {"Al": 8, "B": 8, "O": 66, "Si": 16, "Ti": 5}, "density_g_per_cm3": 2.478, "youngs_modulus_gpa": 76.905, "mean_coordination": 3.838, "mean_bond_length_angstrom": 1.633, "formation_energy_ev_per_atom": -2.952, "static_dielectric_constant": 5.411, "refractive_index": 1.604, "tauc_gap_ev": 5.141, "bulk_modulus_gpa": 44.17, "shear_modulus_gpa": 31.784, "electronic_dielectric_constant": 2.524, "hse06_gap_between_levels_at_gamma_ev": 4.481, "failures": [], "structure_from_the_learned_potential": {"cubic_cell_side_angstrom": 11.106, "positions_angstrom": {"Al": [[1.576, 4.804, 1.039], [4.373, 8.454, 5.41], [6.839, 1.032, 4.234], [4.39, 1.954, 5.763], [3.704, 2.833, 0.49], [1.552, 7.738, 10.801], [10.843, 10.351, 10.882], [4.424, 5.949, 0.312]], "B": [[0.634, 5.853, 6.249], [9.358, 4.322, 6.943], [5.208, 6.238, 8.909], [9.002, 4.181, 4.309], [6.481, 9.143, 10.763], [3.459, 9.764, 2.424], [4.194, 8.532, 0.318], [4.068, 0.018, 4.465]], "O": [[8.505, 4.789, 7.93], [9.951, 10.377, 1.344], [9.445, 3.116, 3.575], [3.136, 1.19, 4.56], [3.283, 7.452, 0.128], [7.908, 3.538, 1.355], [0.859, 9.151, 0.414], [6.39, 2.187, 3.034], [9.71, 8.967, 6.35], [1.284, 3.184, 0.521], [8.537, 5.233, 3.56], [9.338, 1.83, 7.807], [0.597, 0.74, 10.744], [10.607, 6.544, 6.615], [3.267, 4.669, 0.429], [7.182, 7.406, 3.228], [3.292, 1.951, 10.123], [7.694, 10.855, 3.354], [2.996, 8.188, 6.78], [1.006, 9.916, 6.273], [3.757, 1.949, 7.335], [1.756, 5.371, 2.646], [3.541, 10.05, 5.457], [10.118, 2.082, 1.233], [10.623, 3.938, 7.331], [3.25, 4.98, 4.794], [7.94, 6.911, 6.123], [0.607, 6.272, 0.3], [10.327, 4.611, 1.519], [6.993, 9.356, 0.887], [1.564, 3.078, 3.922], [5.282, 0.549, 5.062], [6.348, 6.623, 8.18], [5.219, 3.364, 5.344], [8.861, 7.526, 8.5], [4.227, 10.566, 3.21], [5.444, 2.965, 0.609], [8.936, 4.246, 5.662], [7.214, 9.344, 9.638], [10.039, 0.382, 5.805], [10.513, 2.943, 9.846], [4.611, 7.745, 3.877], [7.704, 1.576, 5.637], [5.39, 5.923, 5.961], [2.213, 9.332, 2.775], [8.03, 10.744, 7.399], [9.111, 5.862, 10.608], [9.974, 10.007, 9.443], [5.805, 8.459, 6.353], [5.56, 5.286, 3.502], [10.85, 9.747, 3.988], [1.683, 7.657, 9.065], [3.269, 2.182, 2.062], [2.804, 10.578, 8.112], [0.666, 5.267, 5.031], [5.219, 8.606, 10.528], [9.644, 7.437, 4.302], [0.997, 1.875, 8.043], [7.355, 1.036, 0.888], [4.007, 9.519, 1.195], [5.549, 5.713, 10.085], [1.182, 0.682, 2.77], [9.451, 7.059, 1.787], [5.325, 6.804, 1.478], [1.748, 5.902, 7.051], [3.947, 6.37, 8.425]], "Si": [[9.385, 3.324, 1.943], [10.674, 10.061, 5.556], [8.719, 0.893, 6.638], [5.658, 6.842, 3.023], [8.67, 6.793, 3.198], [6.67, 2.442, 1.476], [10.101, 6.011, 0.744], [0.106, 2.214, 0.027], [9.459, 7.421, 5.895], [6.406, 7.005, 6.558], [10.69, 2.596, 8.272], [2.545, 6.994, 7.913], [2.281, 1.804, 3.227], [2.507, 9.826, 6.763], [4.859, 4.822, 4.874], [1.839, 4.672, 4.069]], "Ti": [[2.676, 1.336, 8.597], [8.607, 9.45, 8.512], [8.124, 6.085, 9.098], [8.05, 10.678, 1.646], [0.581, 10.124, 2.445]]}}, "structure_relaxed_by_dft": {"cubic_cell_side_angstrom": 11.111, "positions_angstrom": {"Al": [[1.549, 4.797, 1.045], [4.378, 8.462, 5.454], [6.843, 1.028, 4.227], [4.398, 1.948, 5.76], [3.671, 2.828, 0.509], [1.544, 7.737, 10.804], [10.842, 10.35, 10.89], [4.39, 5.958, 0.357]], "B": [[0.639, 5.858, 6.275], [9.414, 4.319, 6.913], [5.2, 6.236, 8.946], [9.024, 4.176, 4.282], [6.48, 9.12, 10.752], [3.429, 9.77, 2.421], [4.181, 8.537, 0.319], [4.064, 0.013, 4.47]], "O": [[8.568, 4.791, 7.908], [9.952, 10.395, 1.349], [9.449, 3.106, 3.535], [3.128, 1.189, 4.582], [3.265, 7.45, 0.137], [7.891, 3.527, 1.329], [0.836, 9.14, 0.417], [6.401, 2.182, 3.031], [9.712, 8.979, 6.361], [1.291, 3.169, 0.536], [8.569, 5.236, 3.536], [9.368, 1.846, 7.785], [0.602, 0.724, 10.738], [10.608, 6.541, 6.643], [3.256, 4.66, 0.487], [7.22, 7.425, 3.206], [3.26, 1.948, 10.14], [7.68, 10.833, 3.364], [2.97, 8.195, 6.77], [1.007, 9.936, 6.241], [3.794, 1.915, 7.345], [1.691, 5.38, 2.648], [3.556, 10.064, 5.481], [10.107, 2.08, 1.185], [10.683, 3.936, 7.301], [3.256, 5.038, 4.756], [7.927, 6.914, 6.125], [0.613, 6.267, 0.282], [10.318, 4.606, 1.47], [7.007, 9.343, 0.868], [1.57, 3.092, 3.956], [5.288, 0.552, 5.049], [6.371, 6.577, 8.221], [5.184, 3.371, 5.321], [8.894, 7.534, 8.425], [4.201, 10.567, 3.211], [5.42, 2.92, 0.606], [8.986, 4.243, 5.636], [7.222, 9.289, 9.62], [10.039, 0.391, 5.786], [10.562, 2.949, 9.819], [4.66, 7.785, 3.917], [7.705, 1.591, 5.626], [5.394, 5.909, 5.992], [2.183, 9.331, 2.778], [8.042, 10.766, 7.399], [9.113, 5.932, 10.603], [9.968, 9.996, 9.449], [5.784, 8.446, 6.438], [5.596, 5.321, 3.519], [10.821, 9.735, 3.98], [1.679, 7.689, 9.069], [3.254, 2.176, 2.085], [2.778, 10.563, 8.134], [0.671, 5.283, 5.053], [5.203, 8.615, 10.526], [9.661, 7.424, 4.336], [1.027, 1.846, 8.023], [7.37, 1.015, 0.901], [3.971, 9.531, 1.186], [5.481, 5.707, 10.13], [1.163, 0.688, 2.797], [9.506, 7.076, 1.804], [5.292, 6.845, 1.502], [1.751, 5.9, 7.086], [3.964, 6.424, 8.414]], "Si": [[9.377, 3.318, 1.903], [10.666, 10.067, 5.55], [8.727, 0.91, 6.627], [5.685, 6.881, 3.037], [8.705, 6.802, 3.206], [6.661, 2.422, 1.467], [10.113, 6.03, 0.733], [0.121, 2.206, 0.005], [9.457, 7.42, 5.93], [6.402, 6.992, 6.604], [10.732, 2.594, 8.245], [2.547, 7.014, 7.922], [2.268, 1.809, 3.257], [2.495, 9.835, 6.763], [4.859, 4.844, 4.87], [1.828, 4.695, 4.075]], "Ti": [[2.699, 1.316, 8.597], [8.608, 9.452, 8.501], [8.185, 6.095, 9.056], [8.049, 10.655, 1.655], [0.561, 10.134, 2.455]]}}, "run_times": ["melt and quench on the learned potential PET-MAD-S 1.6 (with VASP's single points, to correct its pressure), 6 runs (98 to 103 atoms): 3,855 to 8,782 s each on 4 vCPUs (AMD EPYC, Intel Xeon).", "r²SCAN+rVV10 relaxation in VASP, 6 runs (98 to 103 atoms): 429 to 1,580 s each on 16 vCPUs (AMD EPYC, Intel Xeon).", "r²SCAN response to a field in VASP, 4 runs (98 to 103 atoms): 980 to 2,614 s each on 16 vCPUs (AMD EPYC, Intel Xeon).", "r²SCAN response to a field in VASP (again, by damped steps, as the Born charges had missed their sum rule), 2 runs (103 atoms): 2,410 to 2,687 s each on 16 vCPUs (AMD EPYC).", "r²SCAN+rVV10 force constants in VASP, 4 runs (98 to 103 atoms): 502 to 852 s each on 16 vCPUs (AMD EPYC, Intel Xeon).", "r²SCAN+rVV10 elastic constants in VASP, 6 runs (98 to 103 atoms): 910 to 1,403 s each on 16 vCPUs (AMD EPYC, Intel Xeon).", "HSE06 levels in VASP, 4 runs (98 to 103 atoms): 113 to 242 s each on 16 vCPUs (AMD EPYC).", "r²SCAN optical spectrum in VASP, 4 runs (98 to 103 atoms): 611 to 770 s each on 16 vCPUs (AMD EPYC)."]}